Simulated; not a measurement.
{"material": "amorphous SiO₂/largely crystalline HfO₂ with an oxide layer of 75% W and 25% Ge", "family": "dipole layers between amorphous silica and largely crystalline hafnia", "design": {"dopant": "W", "codopant": "Ge", "share": 25}, "added_cations_1e14_per_cm2": {"Ge": 1.81, "W": 5.44}, "method": "Learned potentials made this structure. NEP89 quenched the two films, and PET-MAD relaxed them, and then, with every mass set to 25 u, melted the middle of the stack at 5000 K, held it at 3200 K for 4.5 ps, cooled it to 1400 K in 9 ps and then to 100 K, and relaxed it. r²SCAN at 500 eV (PAW, Γ point, dipole correction) then relaxed it for up to 12 steps, towards 0.12 eV/Å. Atoms tagged 0 stayed where the potentials put them, and those tagged 2 moved as one body. The undoped stacks' and crystalline oxides' values were calculated beforehand in the DFT code, with the same PAW files. A threshold shift is the vacuum step of a blank, which is the same stack with a layer of HfO₂, less this stack's.", "check_against_measurements": "This method missed its check: for six elements, differences between mean shifts were 0.32 V off, where 0.25 was allowed and predicting no change gives 0.44. That supports a large change's direction, and not its size. The other quantities are unchecked. No measured shift was compared for Ge. No measured shift was compared for W.", "limits": "There is no silicon channel, gate metal or fixed charge, and the layer was put at the interface by hand. The potentials have no explicit long-range electrostatics. PET-MAD's energies favour large dipoles more than r²SCAN's do, so it probably exaggerates differences between layers. The slab's free faces can set its gap. The melt's height is fixed by an assumed volume for each oxide, which the added thickness mostly repeats.", "note": "This is one small glass. Its step scatters from glass to glass by 0.6 to 1.2 V, depending on the layer, so only the mean of many is a prediction. A state's shares are as the DFT code divides it among the atoms, and another division would give other shares.", "zero_of_the_shifts": "The blank only adds HfO₂ to HfO₂, which should shift nothing, yet its vacuum step lies 0.26 ± 0.05 V from that of the stack with no layer, for an unknown cause. So the zero of these shifts is unsure by about that much, and those from the blank were mostly more negative than the measured ones.", "threshold_shift_of_all_cells_V": {"mean": -0.291, "standard_error": 0.09, "cells": 120, "mean_from_the_stack_with_no_layer": -0.028}, "r2SCAN": {"vacuum_step_hafnia_less_silica_eV": -0.898, "slab_gap_eV": 2.346, "highest_filled_state_shares": {"O": 0.96, "Si": 0.0, "Hf": 0.04, "W": 0.0, "Ge": 0.0}, "lowest_empty_state_shares": {"O": 0.4, "Si": 0.0, "Hf": 0.02, "W": 0.57, "Ge": 0.01}, "threshold_shift_V": -0.53, "largest_force_left_eV_per_angstrom": 0.117, "dopants": {"Ge": {"effective_coordination_number": 3.99, "oxygen_bond_angstrom": 1.758, "share_of_its_oxygens_on_Si": 0.5, "share_of_its_oxygens_on_Hf": 0.38}, "W": {"effective_coordination_number": 4.76, "oxygen_bond_angstrom": 1.839, "share_of_its_oxygens_on_Si": 0.15, "share_of_its_oxygens_on_Hf": 0.54}}, "Si_O_Si_bridges": 43, "oxygens_on_one_Si": 10, "O_O_bonds": 0}, "structure_from_the_learned_potentials": {"cell_angstrom": [10.5, 10.5, 31.0], "elements": "O Si Si Si O O O Si O O O Si Si O Si O Si Si Si O Si O O Si O O O Si Si O O O O O Si O O Si O O Si O O O O Si O O Si O O O O Si O Si O O O Si Si O O Si O O O O O O O O O O O O O O O Hf O O O Hf O O O Hf O O Hf O Hf O O O O Hf O O O Hf O O Hf O O Hf Hf Hf O O O Hf O Hf O O O O O Hf Hf Hf Hf O O O Hf Hf O O Hf O O O Hf Hf Hf O Hf O O O O O O O O O W O Ge Ge O O W O W O O O O O O O O W O O W W O O", "tags": "001111000001101110010001101001100011101001111100110101001111100011011110122121111112121212212111211222211221211221212212121221111222122211212221111111111111111111111111111111", "positions_angstrom": [[3.377, 3.662, 6.177], [4.443, 4.417, 7.161], [6.922, 6.33, 9.35], [3.941, 2.184, 11.818], [6.368, 6.932, 15.358], [1.976, 7.15, 12.237], [4.053, 10.207, 8.626], [3.452, 9.07, 7.623], [10.32, 10.194, 5.99], [0.429, 7.787, 7.274], [9.6, 4.135, 7.488], [5.096, 8.527, 12.501], [4.836, 10.305, 10.04], [0.727, 4.237, 5.533], [2.464, 5.234, 15.073], [4.027, 0.97, 10.779], [0.554, 7.526, 11.591], [1.226, 7.245, 8.622], [0.24, 4.218, 8.607], [4.539, 7.02, 12.681], [5.361, 7.169, 7.105], [0.87, 9.965, 8.445], [9.397, 2.346, 5.5], [8.418, 6.129, 11.615], [0.72, 1.134, 10.412], [4.699, 8.564, 6.718], [8.351, 1.217, 14.491], [9.644, 3.925, 5.901], [10.428, 0.563, 9.12], [9.998, 6.318, 11.821], [9.043, 10.382, 9.636], [4.219, 6.012, 7.038], [7.773, 5.666, 8.133], [6.551, 6.678, 6.113], [1.33, 1.181, 11.904], [9.096, 2.862, 12.387], [10.256, 3.663, 10.033], [0.819, 9.331, 6.945], [6.029, 3.964, 15.05], [2.749, 7.837, 8.46], [1.814, 3.294, 6.38], [7.822, 7.108, 10.453], [2.174, 10.421, 12.539], [4.742, 1.859, 13.179], [4.75, 3.397, 11.202], [3.221, 6.143, 12.328], [6.019, 4.172, 6.768], [0.948, 5.666, 8.718], [7.839, 0.647, 10.394], [6.404, 0.167, 9.869], [9.992, 1.498, 7.867], [8.109, 4.703, 10.955], [1.41, 1.772, 5.969], [4.499, 4.573, 10.147], [2.364, 9.515, 6.494], [7.235, 5.285, 6.623], [4.461, 9.49, 13.63], [2.334, 2.446, 12.024], [0.661, 7.836, 10.021], [8.89, 3.334, 10.852], [8.969, 1.372, 13.034], [4.112, 3.984, 8.685], [5.928, 7.349, 8.633], [10.37, 1.303, 6.286], [5.888, 5.329, 10.054], [0.097, 1.026, 13.008], [1.483, 3.366, 7.978], [8.081, 0.483, 11.998], [4.781, 8.987, 10.985], [8.014, 2.236, 10.06], [3.354, 5.485, 10.848], [8.346, 4.826, 5.507], [4.082, 0.154, 18.12], [3.284, 5.385, 23.683], [10.282, 0.134, 23.68], [0.973, 3.844, 21.123], [6.782, 7.912, 23.493], [6.968, 2.013, 19.585], [2.293, 3.832, 15.89], [3.299, 6.925, 21.27], [3.688, 6.068, 15.812], [1.587, 1.481, 21.854], [8.538, 6.48, 21.821], [10.283, 3.911, 25.068], [2.854, 5.212, 18.154], [8.531, 2.617, 25.44], [8.439, 1.12, 21.601], [1.533, 1.248, 23.962], [7.932, 6.045, 19.101], [5.032, 7.87, 25.448], [3.284, 3.91, 25.065], [5.482, 0.097, 20.244], [5.034, 1.247, 23.962], [2.11, 8.811, 15.004], [1.414, 6.538, 21.905], [0.049, 4.165, 17.811], [3.281, 2.658, 23.479], [6.826, 6.648, 20.802], [2.991, 2.622, 19.344], [1.537, 5.057, 25.499], [3.283, 0.132, 23.677], [8.533, 6.503, 23.98], [1.532, 2.617, 25.433], [9.194, 7.26, 14.786], [0.33, 7.893, 15.773], [8.533, 10.314, 25.496], [10.284, 5.387, 23.687], [4.868, 1.772, 19.198], [10.282, 9.167, 25.075], [2.751, 10.014, 16.703], [4.717, 6.873, 19.369], [5.033, 2.616, 25.434], [10.275, 2.662, 23.481], [6.986, 3.067, 21.32], [5.033, 5.056, 25.498], [10.276, 5.46, 21.399], [10.274, 7.914, 23.494], [8.53, 7.871, 25.455], [7.631, 6.205, 13.009], [6.782, 2.66, 23.48], [6.361, 4.729, 20.695], [8.532, 1.25, 23.965], [7.506, 0.009, 19.951], [5.035, 6.499, 23.976], [6.784, 3.909, 25.068], [4.902, 2.406, 21.253], [0.028, 1.734, 19.312], [6.778, 8.554, 19.959], [4.731, 8.986, 19.251], [3.283, 9.165, 25.072], [6.785, 5.385, 23.685], [1.534, 10.312, 25.493], [10.305, 2.188, 21.302], [5.032, 10.312, 25.494], [1.53, 7.871, 25.447], [8.535, 5.058, 25.5], [1.815, 3.306, 17.73], [2.964, 3.184, 21.355], [6.783, 9.165, 25.074], [3.859, 8.206, 17.391], [1.533, 6.5, 23.976], [6.784, 0.132, 23.68], [3.281, 7.91, 23.491], [8.939, 3.774, 21.3], [10.475, 6.011, 19.546], [5.152, 6.828, 21.938], [9.721, 7.178, 17.315], [5.779, 0.673, 15.479], [9.44, 9.884, 19.341], [6.683, 8.579, 12.883], [4.141, 6.293, 17.6], [7.551, 2.291, 16.658], [4.477, 0.585, 14.286], [1.047, 9.655, 13.687], [5.2, 2.944, 17.581], [1.6, 1.198, 17.406], [6.557, 3.823, 16.652], [7.641, 9.299, 15.333], [7.498, 7.592, 14.285], [8.166, 4.821, 16.861], [1.171, 6.169, 15.272], [2.924, 5.07, 13.517], [5.699, 5.445, 17.461], [0.984, 9.251, 17.512], [9.409, 0.573, 16.877], [3.386, 4.985, 20.893], [0.072, 8.79, 12.456], [0.01, 0.269, 18.171], [3.098, 0.809, 15.273], [10.319, 9.661, 14.918], [9.355, 5.647, 18.11], [7.484, 0.443, 16.072], [7.117, 10.436, 17.813], [3.196, 8.7, 20.35]]}, "structure_after_r2SCAN": {"cell_angstrom": [10.5, 10.5, 31.0], "elements": "O Si Si Si O O O Si O O O Si Si O Si O Si Si Si O Si O O Si O O O Si Si O O O O O Si O O Si O O Si O O O O Si O O Si O O O O Si O Si O O O Si Si O O Si O O O O O O O O O O O O O O O Hf O O O Hf O O O Hf O O Hf O Hf O O O O Hf O O O Hf O O Hf O O Hf Hf Hf O O O Hf O Hf O O O O O Hf Hf Hf Hf O O O Hf Hf O O Hf O O O Hf Hf Hf O Hf O O O O O O O O O W O Ge Ge O O W O W O O O O O O O O W O O W W O O", "tags": "001111000001101110010001101001100011101001111100110101001111100011011110122121111112121212212111211222211221211221212212121221111222122211212221111111111111111111111111111111", "positions_angstrom": [[3.377, 3.662, 6.177], [4.443, 4.417, 7.161], [6.914, 6.324, 9.351], [3.919, 2.164, 11.817], [6.373, 6.886, 15.365], [1.963, 7.146, 12.214], [4.053, 10.207, 8.626], [3.452, 9.07, 7.623], [10.32, 10.194, 5.99], [0.429, 7.787, 7.274], [9.6, 4.135, 7.488], [5.04, 8.497, 12.502], [4.824, 10.285, 10.049], [0.727, 4.237, 5.533], [2.39, 5.225, 15.104], [4.003, 0.934, 10.798], [0.54, 7.534, 11.586], [1.226, 7.245, 8.622], [0.24, 4.218, 8.607], [4.508, 6.983, 12.683], [5.361, 7.169, 7.105], [0.87, 9.965, 8.445], [9.397, 2.346, 5.5], [8.401, 6.136, 11.6], [0.706, 1.123, 10.427], [4.699, 8.564, 6.718], [8.283, 1.234, 14.495], [9.644, 3.925, 5.901], [10.428, 0.563, 9.12], [9.977, 6.334, 11.811], [9.034, 10.386, 9.628], [4.219, 6.012, 7.038], [7.773, 5.666, 8.133], [6.551, 6.678, 6.113], [1.289, 1.194, 11.933], [9.019, 2.887, 12.382], [10.246, 3.655, 10.03], [0.819, 9.331, 6.945], [5.859, 3.961, 15.088], [2.749, 7.837, 8.46], [1.814, 3.294, 6.38], [7.806, 7.123, 10.445], [2.132, 10.45, 12.594], [4.702, 1.825, 13.186], [4.759, 3.355, 11.19], [3.182, 6.113, 12.342], [6.019, 4.172, 6.768], [0.948, 5.666, 8.718], [7.829, 0.648, 10.388], [6.39, 0.157, 9.882], [9.992, 1.498, 7.867], [8.102, 4.723, 10.908], [1.41, 1.772, 5.969], [4.494, 4.55, 10.158], [2.364, 9.515, 6.494], [7.235, 5.285, 6.623], [4.375, 9.451, 13.619], [2.317, 2.447, 12.016], [0.649, 7.842, 10.014], [8.865, 3.341, 10.837], [8.92, 1.398, 13.045], [4.112, 3.984, 8.685], [5.928, 7.349, 8.633], [10.37, 1.303, 6.286], [5.865, 5.343, 10.065], [0.044, 1.074, 13.012], [1.483, 3.366, 7.978], [8.064, 0.492, 11.993], [4.755, 8.959, 10.98], [7.995, 2.237, 10.046], [3.331, 5.426, 10.876], [8.346, 4.826, 5.507], [3.951, 0.145, 18.142], [3.069, 5.393, 23.719], [10.068, 0.142, 23.716], [0.775, 3.846, 21.159], [6.568, 7.92, 23.528], [6.784, 2.001, 19.606], [2.182, 3.823, 15.907], [3.087, 6.924, 21.316], [3.635, 6.028, 15.836], [1.382, 1.489, 21.892], [8.32, 6.468, 21.849], [10.069, 3.919, 25.104], [2.71, 5.216, 18.168], [8.317, 2.626, 25.476], [8.248, 1.113, 21.617], [1.318, 1.256, 23.998], [7.775, 6.075, 19.119], [4.818, 7.878, 25.484], [3.069, 3.918, 25.101], [5.322, 0.089, 20.268], [4.82, 1.255, 23.998], [2.054, 8.784, 15.028], [1.202, 6.539, 21.942], [-0.077, 4.192, 17.842], [3.067, 2.667, 23.515], [6.612, 6.633, 20.822], [2.816, 2.626, 19.374], [1.322, 5.066, 25.535], [3.068, 0.14, 23.712], [8.318, 6.511, 24.015], [1.318, 2.625, 25.469], [9.179, 7.262, 14.711], [0.233, 7.885, 15.8], [8.319, 10.322, 25.532], [10.069, 5.395, 23.723], [4.687, 1.769, 19.237], [10.068, 9.175, 25.111], [2.638, 10.037, 16.727], [4.604, 6.86, 19.399], [4.819, 2.624, 25.47], [10.061, 2.671, 23.517], [6.795, 3.049, 21.353], [4.819, 5.064, 25.534], [10.068, 5.462, 21.436], [10.06, 7.922, 23.529], [8.316, 7.879, 25.49], [7.59, 6.208, 12.98], [6.567, 2.668, 23.516], [6.187, 4.706, 20.702], [8.318, 1.258, 24.001], [7.348, -0.003, 19.961], [4.821, 6.507, 24.012], [6.57, 3.918, 25.103], [4.706, 2.39, 21.285], [-0.084, 1.733, 19.331], [6.612, 8.554, 19.988], [4.57, 8.975, 19.292], [3.069, 9.174, 25.107], [6.571, 5.394, 23.72], [1.32, 10.321, 25.529], [10.113, 2.19, 21.328], [4.818, 10.32, 25.53], [1.316, 7.879, 25.482], [8.32, 5.066, 25.536], [1.668, 3.308, 17.745], [2.767, 3.184, 21.388], [6.569, 9.173, 25.11], [3.716, 8.188, 17.42], [1.319, 6.508, 24.012], [6.57, 0.14, 23.716], [3.066, 7.918, 23.527], [8.74, 3.766, 21.341], [10.3, 6.024, 19.582], [4.945, 6.816, 21.969], [9.564, 7.18, 17.305], [5.7, 0.592, 15.464], [9.292, 9.885, 19.341], [6.623, 8.582, 12.891], [4.018, 6.283, 17.637], [7.385, 2.265, 16.648], [4.392, 0.545, 14.277], [1.028, 9.629, 13.72], [5.04, 2.939, 17.616], [1.474, 1.198, 17.398], [6.397, 3.81, 16.683], [7.611, 9.276, 15.328], [7.46, 7.586, 14.272], [8.021, 4.767, 16.915], [1.116, 6.184, 15.33], [2.836, 5.069, 13.54], [5.59, 5.449, 17.503], [0.874, 9.245, 17.552], [9.309, 0.6, 16.893], [3.181, 4.987, 20.919], [0.071, 8.799, 12.456], [-0.11, 0.256, 18.204], [3.032, 0.799, 15.282], [10.29, 9.677, 14.938], [9.198, 5.663, 18.138], [7.408, 0.43, 16.077], [7.017, 10.41, 17.802], [3.019, 8.686, 20.366]]}, "run_times": ["melt and quench of 2 cells with the learned potential PET-MAD, 64 runs (174 atoms): 2,269 to 6,109 s each on 4 vCPUs (AMD EPYC, Intel Xeon).", "r²SCAN relaxation, 127 runs (174 atoms): 127 to 1,361 s each on 16 vCPUs (AMD EPYC, Intel Xeon).", "HSE06 single point, 4 runs (174 atoms): 421 to 807 s each on 16 vCPUs (AMD EPYC, Intel Xeon)."]}